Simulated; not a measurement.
{"formula": "TiBr2", "space_group": "P-3m1", "property": "dielectric response", "method": {"name": "r²SCAN+U+rVV10 (U = 1.4 eV on Ti) finite displacements for the vibrations and the Born charges, by forces and Berry phases, and HSE06 perturbation theory for the electronic permittivity, at 0 K, in its magnetic order and averaged over that order's domains", "program": "dft", "known_error": "In our tests of this method on magnetic insulators in which HSE06 gave a value, most of them with a U, the electronic permittivity was typically 5% from the measured one (12 crystals, whose mean errors reached 10%), and the static one typically 7% (15, many measured at room temperature, whose mean errors reached 21%), but no tested crystal was made of layers or chains."}, "notes": ["The indices and the reflectance, at normal incidence, hold well below the gap and above the vibrations, and the polarisability is by Clausius and Mossotti's relation. A single permittivity is a mean over directions, and the single index and the reflectance follow from the mean electronic permittivity. The principal indices are listed lowest first, and the birefringence is their spread.", "Tensors have x along a and y in the plane of a and b, and a Born tensor is that of the atom at its site's listed position, with a row for each direction of the field.", "The listed frequencies are harmonic, at Γ and transverse, with each degenerate set given once. Stability away from Γ wasn't calculated.", "The remaining notes are on the crystal's structure and ground state.", "In our tests on five chlorides and bromides, the gap in r²SCAN with a U was up to 1.5 eV too narrow.", "r²SCAN+U+rVV10 can choose the wrong magnetic order, or give one to a crystal that really has none."], "caution": "Some of these results are doubtful; see the notes after them.", "structure": {"cell": {"a": 3.894, "c": 6.214}, "sites": [["Ti", "1a", 0, 0, 0], ["Br", "2d", "1/3", "2/3", 0.2443]], "relaxed_in": "r²SCAN+U+rVV10 (U = 1.4 eV on Ti)", "starting_structure": "a calculated one from the Materials Project"}, "values": {"static_permittivity": 4.9, "electronic_permittivity": 3.79, "ionic_permittivity": 1.12, "refractive_index": 1.95, "principal_refractive_indices": [1.796, 2.017, 2.017], "birefringence": 0.221, "reflectance_below_the_gap": 0.103, "electronic_polarisability_Å3_per_formula_unit": 9.38, "static_permittivity_tensor": [[5.5, 0, 0], [0, 5.5, 0], [0, 0, 3.71]], "electronic_permittivity_tensor": [[4.07, 0, 0], [0, 4.07, 0], [0, 0, 3.22]], "born_charges_e": [{"site": "Ti", "mean": 1.81, "tensor": [[2.07, 0, 0], [0, 2.07, 0], [0, 0, 1.28]]}, {"site": "Br", "mean": -0.9, "tensor": [[-1.03, 0, 0], [0, -1.03, 0], [0, 0, -0.64]]}], "infrared_active_frequencies_cm-1": [221, 236], "permittivity_that_each_adds": [0.96, 0.16], "other_optical_frequencies_cm-1": [116, 149], "highest_polar_longitudinal_frequency_cm-1": 257}, "ground_state": {"method": "r²SCAN+U+rVV10", "program": "dft", "energy_above_hull_meV_per_atom": 0, "magnetic_order": "antiferromagnetic"}, "notes_on_the_results": {"notes": ["Those differ slightly, which adds to the error of any difference between the runs, and can by itself fail a check.", "Perturbation theory here doesn't take r²SCAN with spin, so the electronic permittivity is HSE06's, on the same structure. The field's k-mesh was a little too coarse. So HSE06's response is corrected by half of the change that PBEsol+U shows from that mesh to a converged one, since HSE06's electronic permittivity changed by about that share in our tests. Uncorrected, the mean electronic permittivity is 3.77.", "Of the 1.12 that the ions add to the mean permittivity, 0.96 comes from the vibration at 221 cm⁻¹ (kinetic energy 77% Ti and 23% Br) and 0.16 from that at 236 cm⁻¹ (77% Ti and 23% Br). The polar vibrations' mean frequency, weighted by what each adds and taken over inverse squares, is 223 cm⁻¹.", "The lowest optical vibration's kinetic energy is 100% Br, and the highest one's 77% Ti and 23% Br.", "The structure's symmetry forbids piezoelectricity.", "For comparison, the crystal was relaxed again and calculated wholly in PBEsol, with a U of 4 eV on Ti, without dispersion forces. Its volume there is 7.4% larger. Its gap on the k-mesh is then 3.34 eV. That gives a mean electronic permittivity of 3.52 and a static one of 4.60, with the lowest vibration at 109 cm⁻¹. That relaxation, and any run in PBEsol with phonons or Berry phases, count in this record's times, but not in its values.", "The remaining notes are on the crystal's structure and ground state.", "The lowest calculated mixture of competing phases rests on the fitted energy of Ti, with which that metal's compounds are usually off by 0.1 eV for each of its atoms, and seldom by over 0.3. Alloys and other metal-rich compounds of Ti are left out in r²SCAN+U+rVV10, and one of them might lower the mixture.", "In its magnetic order, a distortion strains the crystal by up to 0.4%, which is averaged out in the structure that is given."]}, "run_times": {"this_property": ["r²SCAN+U+rVV10 finite-difference Γ-point phonons with their ground state (6 atoms, 96 k-points, spin-polarised): 51 s on 16 vCPUs (Intel Xeon).", "r²SCAN+U+rVV10 single point with Berry-phase polarisation, 7 runs (6 atoms, 320 k-points, spin-polarised): 8 to 32 s each on 16 vCPUs, summing to 98 s.", "HSE06 single point (6 atoms, 24 k-points, spin-polarised): 34 s on 16 vCPUs (AMD EPYC).", "HSE06 DFPT permittivity and Born charges with their ground state (6 atoms, 24 k-points, spin-polarised): 11 min on 16 vCPUs (Intel Xeon).", "PBEsol+U single point, 7 runs (6 atoms, spin-polarised): from 3 s (36 k-points, light settings) to 10 s (60 k-points) on 4 vCPUs (AMD EPYC), summing to 44 s.", "PBEsol+U search for the lowest filling of the orbitals, 3 runs (6 atoms, 16 k-points, spin-polarised, light settings): 3 to 10 s each on 4 vCPUs (AMD EPYC), summing to 17 s.", "PBEsol+U single point with band energies, 2 runs (6 atoms, 240 k-points, spin-polarised): 8 s (bands at 126 k-points) and 8 s (bands at 104 k-points) on 16 vCPUs.", "PBEsol+U single point with band energies, 3 runs (6 atoms, 240 k-points, spin-polarised): from 9 s (bands at 32 k-points) to 17 s (bands at 34 k-points) on 4 vCPUs (AMD EPYC), summing to 35 s.", "PBEsol+U DFPT permittivity and Born charges with their ground state (6 atoms, 24 k-points, spin-polarised): 24 s on 4 vCPUs (AMD EPYC).", "PBEsol+U DFPT permittivity and Born charges with their ground state (6 atoms, 60 k-points, further k-points of its own for the field's response, spin-polarised): 11 s on 16 vCPUs (AMD EPYC).", "PBEsol+U relaxation (6 atoms, 60 k-points, spin-polarised, 8 steps): 21 s on 4 vCPUs (AMD EPYC).", "PBEsol+U relaxation (6 atoms, 240 k-points, spin-polarised, 2 steps): 6 s on 16 vCPUs (AMD EPYC).", "PBEsol+U DFPT Γ-point phonons, permittivity and Born charges with their ground state (6 atoms, 48 k-points, further k-points of its own for the field's response, spin-polarised): 17 s on 16 vCPUs (AMD EPYC).", "Together these used 4.2 vCPU-hours."]}}